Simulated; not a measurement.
{"formula": "Ca2Ir2Zn3", "space_group": "C2/m", "property": "plasma frequency and Fermi velocity", "method": {"name": "r²SCAN", "program": "The DFT code and BoltzTraP2 26.3.1", "known_error": "In our tests on 28 metals, its plasma frequencies missed the measured ones by 13% in the median and were mostly too high, most of all in the magnets Fe and FeSn, at 1.7 and 2.6 times the measured."}, "notes": ["BoltzTraP2 interpolated the bands from 1102 irreducible k-points. The sums over the Fermi surface are at 300 K, without spin–orbit coupling. The plasma frequency is Drude's, unscreened. All electrons are taken to have one mean free path λ, which isn't calculated. Correlations that make electrons heavier are left out."], "structure": {"cell": {"a": 10.32, "b": 4.189, "c": 7.008, "beta": 116.66}, "sites": [["Ca", "4i", 0.3564, 0, 0.2259], ["Ir", "4i", 0.3714, 0, 0.8035], ["Zn", "2a", 0, 0, 0], ["Zn", "4i", 0.1566, 0, 0.4309]], "relaxed_in": "r²SCAN", "starting_structure": "a calculated one from the Open Quantum Materials Database"}, "values": {"plasma_frequency_eV": 3.98, "rms_fermi_velocity_1e5_m_per_s": 5.06, "resistivity_times_mean_free_path_1e-16_ohm_m2": 16.7, "lowest_plasma_frequency_eV": 2.77, "highest_plasma_frequency_eV": 4.92, "resistivity_times_mean_free_path_along_best_axis_1e-16_ohm_m2": 12.5, "resistivity_times_mean_free_path_along_worst_axis_1e-16_ohm_m2": 28.0}, "ground_state": {"method": "r²SCAN", "program": "dft", "energy_above_hull_meV_per_atom": 46, "magnetic_order": "none"}, "notes_on_the_results": {"notes": ["The plasma frequency is 4.92 eV along b, 3.96 at 24° from [101] and 2.77 along [10−1], with a root mean square of 3.98. On their own k-mesh, these sums have 0.46 states per eV and atom at the Fermi level.", "The resistivity times λ is 12.5 × 10⁻¹⁶ Ω m² along b, 15.7 at 18° from [101] and 28.0 at 6° from [10−1], with a harmonic mean of 16.7."]}, "run_times": {"this_property": ["r²SCAN single point with band energies, 5 runs (7 atoms, 360 k-points): from 10 s (bands at 144 k-points) to 19 s (bands at 320 k-points) on 16 vCPUs (AMD EPYC), summing to 74 s.", "BoltzTraP2, band interpolation and Boltzmann transport, 3 runs (7 atoms, 4 bands): from 4 s (144 irreducible k-points) to 7 s (1,102 irreducible k-points) on 4 vCPUs (AMD EPYC), summing to 15 s.", "Together these used 21 vCPU-minutes."]}}